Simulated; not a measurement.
{"material": "amorphous SiO₂/largely crystalline HfO₂ with an oxide layer of 75% Tl and 25% Ti", "family": "dipole layers between amorphous silica and largely crystalline hafnia", "design": {"dopant": "Tl", "codopant": "Ti", "share": 25}, "added_cations_1e14_per_cm2": {"Ti": 1.81, "Tl": 5.44}, "method": "Learned potentials made this structure. NEP89 quenched the two films, and PET-MAD relaxed them, and then, with every mass set to 25 u, melted the middle of the stack at 5000 K, held it at 3200 K for 4.5 ps, cooled it to 1400 K in 9 ps and then to 100 K, and relaxed it. r²SCAN at 500 eV (PAW, Γ point, dipole correction) then relaxed it for up to 12 steps, towards 0.12 eV/Å. Atoms tagged 0 stayed where the potentials put them, and those tagged 2 moved as one body. The undoped stacks' and crystalline oxides' values were calculated beforehand in the DFT code, with the same PAW files. A threshold shift is the vacuum step of a blank, which is the same stack with a layer of HfO₂, less this stack's.", "check_against_measurements": "This method missed its check: for six elements, differences between mean shifts were 0.32 V off, where 0.25 was allowed and predicting no change gives 0.44. That supports a large change's direction, and not its size. The other quantities are unchecked. Measured with Ti alone, in other stacks: about +0.25 V for 1 nm of its oxide (Maeng et al., Applied Physics Letters 96, 082905, 2010). No measured shift was compared for Tl.", "limits": "There is no silicon channel, gate metal or fixed charge, and the layer was put at the interface by hand. The potentials have no explicit long-range electrostatics. PET-MAD's energies favour large dipoles more than r²SCAN's do, so it probably exaggerates differences between layers. The slab's free faces can set its gap. The melt's height is fixed by an assumed volume for each oxide, which the added thickness mostly repeats.", "note": "This is one small glass. Its step scatters from glass to glass by 0.6 to 1.2 V, depending on the layer, so only the mean of many is a prediction. A state's shares are as the DFT code divides it among the atoms, and another division would give other shares.", "zero_of_the_shifts": "The blank only adds HfO₂ to HfO₂, which should shift nothing, yet its vacuum step lies 0.26 ± 0.05 V from that of the stack with no layer, for an unknown cause. So the zero of these shifts is unsure by about that much, and those from the blank were mostly more negative than the measured ones.", "threshold_shift_of_all_cells_V": {"mean": -0.962, "standard_error": 0.072, "cells": 125, "mean_from_the_stack_with_no_layer": -0.69}, "r2SCAN": {"vacuum_step_hafnia_less_silica_eV": -0.958, "slab_gap_eV": 2.9, "highest_filled_state_shares": {"O": 0.72, "Si": 0.04, "Hf": 0.0, "Ti": 0.0, "Tl": 0.24}, "lowest_empty_state_shares": {"O": 0.22, "Si": 0.0, "Hf": 0.02, "Ti": 0.74, "Tl": 0.01}, "threshold_shift_V": -0.408, "largest_force_left_eV_per_angstrom": 0.049, "dopants": {"Ti": {"effective_coordination_number": 4.29, "oxygen_bond_angstrom": 1.869, "share_of_its_oxygens_on_Si": 0.29, "share_of_its_oxygens_on_Hf": 0.57}, "Tl": {"effective_coordination_number": 3.63, "oxygen_bond_angstrom": 2.657, "share_of_its_oxygens_on_Si": 0.3, "share_of_its_oxygens_on_Hf": 0.85}}, "Si_O_Si_bridges": 44, "oxygens_on_one_Si": 8, "O_O_bonds": 0}, "structure_from_the_learned_potentials": {"cell_angstrom": [10.5, 10.5, 29.0], "elements": "O O O O O Si Si O Si Si Si Si O O O O O O Si O O O Si O Si Si O Si Si O O O O O O Si O O O O Si O O O O Si Si Si O O O Si Si Si O O O O O O O Si O O O Si O O Si Si O O Hf O O O Hf Hf O O O O Hf O O Hf O O Hf O Hf O O O Hf O O O O O Hf Hf O O O O O O O Hf O O O O O O O Hf Hf Hf Hf O O O O O Hf O O Hf Hf O O Hf Hf O O Hf Hf O Hf Hf O O O Ti Ti O Tl Tl Tl O O O O Tl Tl Tl O", "tags": "000111011101001011000011101100111010001100010100101011000010011110001111122112112121112111222211122221122222211211121122211122222212112112111221111111111111111", "positions_angstrom": [[0.65, 7.372, 8.486], [7.923, 1.244, 8.715], [8.606, 9.774, 5.702], [2.033, 7.719, 12.946], [0.65, 9.13, 10.225], [7.364, 7.274, 9.769], [7.054, 9.508, 6.144], [3.853, 7.161, 10.422], [8.397, 2.791, 9.064], [6.439, 4.672, 10.599], [3.577, 5.791, 7.077], [4.559, 8.617, 10.417], [9.646, 9.429, 8.009], [1.666, 3.479, 5.15], [6.078, 8.263, 9.876], [0.365, 2.667, 7.248], [9.745, 1.008, 12.18], [3.238, 4.788, 11.171], [6.63, 6.561, 6.88], [2.725, 1.775, 6.771], [2.504, 6.864, 6.478], [7.392, 6.573, 8.324], [3.252, 7.196, 13.805], [3.364, 9.478, 9.664], [8.316, 1.383, 12.935], [6.426, 0.661, 8.452], [5.611, 0.69, 9.874], [0.85, 0.929, 12.485], [10.016, 9.482, 6.441], [9.395, 3.806, 5.377], [1.84, 0.492, 11.282], [8.22, 0.852, 14.488], [4.375, 1.54, 12.237], [0.58, 0.2, 6.258], [6.993, 0.868, 12.117], [1.262, 1.297, 7.261], [8.175, 3.65, 7.69], [7.003, 2.709, 5.451], [7.32, 6.037, 10.832], [5.246, 5.065, 9.561], [0.353, 3.848, 6.101], [1.536, 0.612, 8.69], [5.041, 6.431, 7.169], [1.703, 2.287, 12.896], [3.737, 4.37, 6.331], [4.27, 4.804, 12.46], [5.783, 1.675, 5.76], [3.136, 2.977, 5.766], [3.296, 1.48, 20.349], [4.432, 2.27, 5.033], [4.937, 9.546, 11.722], [7.929, 3.869, 6.104], [3.756, 5.638, 9.88], [1.9, 10.151, 9.922], [6.676, 9.743, 7.717], [6.801, 7.912, 5.975], [5.627, 1.62, 7.394], [6.175, 0.134, 5.318], [5.738, 4.311, 12.011], [0.434, 5.36, 6.718], [0.163, 8.031, 6.025], [10.145, 8.444, 9.172], [8.833, 7.954, 10.0], [7.249, 3.408, 10.098], [3.721, 3.757, 13.547], [0.928, 6.899, 6.931], [2.892, 5.455, 8.508], [7.207, 5.324, 5.993], [5.502, 0.582, 11.507], [3.306, 2.222, 13.29], [9.782, 2.91, 9.8], [3.382, 1.424, 14.723], [1.562, 5.893, 19.808], [1.497, 0.057, 21.954], [10.241, 8.162, 23.964], [6.318, 6.567, 20.293], [4.341, 5.826, 16.392], [3.244, 1.474, 22.438], [6.04, 9.253, 19.114], [6.58, 1.272, 20.265], [6.746, 0.104, 23.909], [0.98, 10.417, 13.727], [10.242, 6.722, 22.441], [1.588, 6.984, 18.197], [5.02, 5.719, 18.291], [8.87, 4.829, 19.699], [4.993, 7.837, 22.15], [3.433, 6.682, 20.351], [2.095, 8.887, 17.76], [8.282, 0.663, 17.878], [4.994, 9.31, 23.539], [8.505, 5.309, 21.955], [3.244, 0.105, 23.91], [8.49, 7.835, 22.153], [2.546, 9.818, 14.813], [4.118, 7.766, 17.234], [8.921, 3.031, 18.71], [6.74, 8.163, 23.967], [4.993, 2.588, 22.147], [6.745, 5.353, 23.91], [4.994, 4.06, 23.538], [3.488, 1.981, 16.842], [8.387, 5.72, 18.008], [10.246, 5.354, 23.914], [3.244, 5.355, 23.912], [3.244, 8.165, 23.965], [8.505, 0.057, 21.955], [1.496, 5.307, 21.955], [10.246, 0.103, 23.912], [4.84, 7.683, 19.162], [0.438, 4.259, 19.418], [8.494, 2.586, 22.152], [3.772, 3.897, 16.54], [0.086, 1.564, 20.122], [3.078, 4.231, 19.777], [1.493, 7.835, 22.154], [3.446, 9.269, 19.346], [5.092, 4.809, 20.015], [3.242, 6.725, 22.439], [6.741, 6.724, 22.441], [1.494, 9.31, 23.54], [5.04, 1.548, 18.079], [10.027, 2.158, 16.152], [7.156, 3.126, 16.55], [4.998, 0.061, 21.954], [10.246, 2.913, 23.962], [8.494, 9.309, 23.54], [6.742, 2.914, 23.963], [1.497, 2.586, 22.15], [1.496, 4.059, 23.539], [10.146, 1.363, 18.094], [3.246, 2.913, 23.964], [0.478, 10.032, 18.032], [7.107, 2.149, 18.527], [6.743, 1.476, 22.439], [10.158, 6.46, 20.336], [1.8, 2.131, 17.924], [8.497, 4.059, 23.539], [4.85, 0.244, 19.8], [3.15, 10.406, 16.679], [1.749, 2.682, 19.877], [10.245, 1.472, 22.438], [4.995, 5.31, 21.953], [6.814, 3.905, 19.672], [4.389, 6.293, 13.043], [8.569, 2.649, 15.256], [7.567, 4.999, 16.531], [8.459, 2.959, 13.32], [5.873, 9.259, 16.065], [9.4, 9.336, 15.85], [0.818, 4.982, 16.254], [1.425, 8.64, 15.844], [2.884, 6.261, 15.088], [6.204, 5.93, 15.758], [4.016, 8.561, 14.354], [10.177, 4.355, 11.481], [8.62, 9.026, 19.684], [10.27, 7.752, 12.834], [8.822, 4.616, 15.353]]}, "structure_after_r2SCAN": {"cell_angstrom": [10.5, 10.5, 29.0], "elements": "O O O O O Si Si O Si Si Si Si O O O O O O Si O O O Si O Si Si O Si Si O O O O O O Si O O O O Si O O O O Si Si Si O O O Si Si Si O O O O O O O Si O O O Si O O Si Si O O Hf O O O Hf Hf O O O O Hf O O Hf O O Hf O Hf O O O Hf O O O O O Hf Hf O O O O O O O Hf O O O O O O O Hf Hf Hf Hf O O O O O Hf O O Hf Hf O O Hf Hf O O Hf Hf O Hf Hf O O O Ti Ti O Tl Tl Tl O O O O Tl Tl Tl O", "tags": "000111011101001011000011101100111010001100010100101011000010011110001111122112112121112111222211122221122222211211121122211122222212112112111221111111111111111", "positions_angstrom": [[0.65, 7.372, 8.486], [7.923, 1.244, 8.715], [8.606, 9.774, 5.702], [2.362, 7.89, 13.244], [0.642, 9.12, 10.226], [7.348, 7.241, 9.781], [7.054, 9.508, 6.144], [3.789, 7.115, 10.453], [8.404, 2.784, 9.059], [6.427, 4.632, 10.595], [3.577, 5.791, 7.077], [4.524, 8.556, 10.423], [9.646, 9.429, 8.009], [1.666, 3.479, 5.15], [6.038, 8.199, 9.87], [0.365, 2.667, 7.248], [9.785, 0.891, 12.264], [3.234, 4.705, 11.191], [6.63, 6.561, 6.88], [2.725, 1.775, 6.771], [2.504, 6.864, 6.478], [7.392, 6.573, 8.324], [3.536, 7.05, 13.966], [3.346, 9.448, 9.673], [8.332, 1.178, 13.026], [6.426, 0.661, 8.452], [5.632, 0.649, 9.894], [0.889, 0.802, 12.574], [10.016, 9.482, 6.441], [9.395, 3.806, 5.377], [1.834, 0.467, 11.297], [8.245, 0.544, 14.536], [4.406, 1.425, 12.293], [0.58, 0.2, 6.258], [7.026, 0.711, 12.145], [1.262, 1.297, 7.261], [8.175, 3.65, 7.69], [7.003, 2.709, 5.451], [7.299, 6.001, 10.838], [5.228, 5.045, 9.572], [0.353, 3.848, 6.101], [1.536, 0.612, 8.69], [5.041, 6.431, 7.169], [1.743, 2.132, 13.052], [3.737, 4.37, 6.331], [4.285, 4.65, 12.472], [5.783, 1.675, 5.76], [3.136, 2.977, 5.766], [3.25, 1.077, 20.528], [4.432, 2.27, 5.033], [4.925, 9.462, 11.73], [7.929, 3.869, 6.104], [3.732, 5.587, 9.905], [1.891, 10.149, 9.926], [6.676, 9.743, 7.717], [6.801, 7.912, 5.975], [5.627, 1.62, 7.394], [6.175, 0.134, 5.318], [5.741, 4.168, 11.98], [0.434, 5.36, 6.718], [0.163, 8.031, 6.025], [10.129, 8.434, 9.174], [8.816, 7.94, 9.998], [7.254, 3.392, 10.074], [3.772, 3.608, 13.586], [0.928, 6.899, 6.931], [2.892, 5.455, 8.508], [7.207, 5.324, 5.993], [5.525, 0.488, 11.532], [3.36, 2.052, 13.406], [9.786, 2.902, 9.8], [3.444, 1.182, 14.796], [1.5, 5.51, 19.949], [1.438, -0.382, 22.128], [10.182, 7.723, 24.138], [6.24, 6.14, 20.471], [4.319, 5.429, 16.551], [3.185, 1.034, 22.611], [5.984, 8.823, 19.352], [6.532, 0.856, 20.435], [6.687, -0.336, 24.083], [1.042, 10.204, 13.737], [10.183, 6.283, 22.614], [1.551, 6.596, 18.316], [4.982, 5.308, 18.452], [8.824, 4.404, 19.872], [4.934, 7.397, 22.324], [3.363, 6.289, 20.52], [2.102, 8.499, 17.802], [8.257, 0.242, 18.065], [4.935, 8.871, 23.713], [8.446, 4.869, 22.129], [3.185, -0.335, 24.084], [8.432, 7.395, 22.327], [2.612, 9.491, 14.805], [4.07, 7.36, 17.396], [8.879, 2.626, 18.859], [6.681, 7.723, 24.141], [4.934, 2.149, 22.321], [6.686, 4.914, 24.083], [4.935, 3.62, 23.712], [3.455, 1.593, 16.981], [8.326, 5.326, 18.213], [10.188, 4.914, 24.088], [3.185, 4.916, 24.086], [3.186, 7.725, 24.139], [8.446, -0.383, 22.129], [1.437, 4.868, 22.129], [10.187, -0.337, 24.086], [4.764, 7.268, 19.336], [0.398, 3.86, 19.572], [8.435, 2.146, 22.326], [3.658, 3.533, 16.671], [0.048, 1.155, 20.265], [3.031, 3.843, 19.944], [1.434, 7.396, 22.328], [3.392, 8.895, 19.44], [5.047, 4.396, 20.182], [3.183, 6.285, 22.613], [6.682, 6.284, 22.614], [1.435, 8.87, 23.714], [4.998, 1.158, 18.234], [10.0, 1.767, 16.317], [7.123, 2.71, 16.704], [4.94, -0.378, 22.128], [10.187, 2.473, 24.136], [8.435, 8.869, 23.713], [6.683, 2.475, 24.137], [1.438, 2.146, 22.324], [1.437, 3.619, 23.713], [10.122, 0.948, 18.258], [3.187, 2.474, 24.138], [0.451, 9.618, 18.085], [7.075, 1.724, 18.705], [6.684, 1.036, 22.613], [10.107, 6.045, 20.504], [1.786, 1.723, 18.092], [8.438, 3.62, 23.713], [4.796, -0.155, 19.972], [3.152, 10.057, 16.733], [1.714, 2.286, 20.044], [10.186, 1.033, 22.612], [4.936, 4.87, 22.127], [6.767, 3.486, 19.839], [4.487, 6.157, 13.004], [8.554, 2.281, 15.425], [7.531, 4.577, 16.739], [8.43, 2.727, 13.498], [5.939, 8.952, 16.388], [9.439, 8.963, 15.974], [0.84, 4.676, 16.321], [1.475, 8.324, 15.863], [3.048, 5.998, 15.098], [6.172, 5.487, 15.92], [4.309, 8.336, 14.632], [10.12, 4.168, 11.637], [8.562, 8.575, 19.848], [10.546, 7.776, 12.84], [8.825, 4.232, 15.595]]}, "run_times": ["melt and quench of 2 cells with the learned potential PET-MAD, 64 runs (159 atoms): 1,997 to 5,311 s each on 4 vCPUs (AMD EPYC, Intel Xeon).", "r²SCAN relaxation, 125 runs (159 atoms): 112 to 1,273 s each on 16 vCPUs (AMD EPYC, Intel Xeon).", "HSE06 single point, 4 runs (159 atoms): 459 to 720 s each on 16 vCPUs (AMD EPYC)."]}